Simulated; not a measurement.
{"formula": "GdAlO3", "space_group": "Pnma", "property": "relaxed structure and ground state", "method": {"name": "rVV10", "program": "VASP 6.6.1", "in_general": "The crystal is relaxed with density functional theory in VASP, a plane-wave PAW code, using rVV10, a nonlocal van der Waals functional, with spin. DFT starts from a learned potential's guess (PET-MAD or PET-OMat) where that lies near the starting structure, and from the starting structure too where the guess goes far. A few collinear magnetic orders are tried wherever a moment survives, and the relaxation keeps the starting symmetry unless such an order lowers it. All this is at 0 K, for perfectly ordered crystals, without zero-point energy, spin–orbit coupling or a Hubbard U. VASP gives the energies, forces and stresses, and our own optimiser moves the atoms and the cell, with the stress corrected for the finite cutoff."}, "values": {"volume_Å3_per_atom": 10.75, "density_g_per_cm3": 7.17, "formation_energy_eV_per_atom": -3.486, "band_gap_eV": 3.19, "least_direct_gap_eV": 3.2, "magnetic_order": "antiferromagnetic", "net_spin_moment_μB_per_formula_unit": 0.0, "largest_atomic_spin_moment_μB": 6.8}, "structure": {"cell": {"a": 5.382, "b": 7.531, "c": 5.306}, "sites": [["Gd", "4c", 0.0418, 0.25, 0.491], ["Al", "4a", 0, 0, 0], ["O", "4c", 0.4835, 0.25, 0.5761], ["O", "8d", 0.2126, 0.5403, 0.7127]], "relaxed_in": "rVV10", "starting_structure": "a measured one from the Crystallography Open Database", "before_relaxation": {"space_group": "Pnma", "cell": {"a": 5.305, "b": 7.449, "c": 5.254}, "sites": [["Gd", "4c", 0.0378, 0.25, 0.4919], ["Al", "4a", 0, 0, 0], ["O", "4c", 0.4861, 0.25, 0.5721], ["O", "8d", 0.215, 0.5382, 0.7153]]}}, "measured": ["Measured at 295 K: a = 5.305 Å, b = 7.449 Å and c = 5.254 Å (Acta Crystallographica C, 2004; COD 2014561). The relaxed volume is 3.6% larger. In the measured cell, the relaxed fractional coordinates put every atom within 0.03 Å of its measured place."], "notes_on_the_results": {"notes": ["Relaxed GdAlO₃: space group Pnma, 20 atoms in the primitive cell, 10.75 Å³ per atom, 7.17 g/cm³", "Neighbours: Gd has 10 O (8 at 2.32 to 2.65 and 2 at 3.03 to 3.04 Å) [2 more O at 3.22 Å]. Al has 6 O (4 at 1.93 and 2 at 1.94 Å) [AlO₆ octahedron]. O1 has 2 Al at 1.93 Å (155° apart) and 4 Gd (2 at 2.32 to 2.42 and 2 at 3.03 to 3.04 Å). O2 has 2 Al at 1.93 and 1.94 Å (155° apart) and 3 Gd (1 at 2.35, 1 at 2.53 and 1 at 2.65 Å). The shortest Gd–Al distance is 3.10 Å, Gd–Gd 3.71 Å and Al–Al 3.77 Å.", "Formation energy: −3.486 eV per atom, from hcp Gd (space group P6_3/mmc, antiferromagnetic in rVV10, unlike the real metal), fcc Al (space group Fm-3m) and O₂ molecules.", "Magnetism: antiferromagnetic, with no net moment. Spins are opposed in all of the Gd–Gd pairs at 3.71 Å and in all at 3.79 Å. The spins form alternating (110) layers, 2.2 Å apart. The pairs that O bridges at over 140° are Gd–O–Gd at 5.12 to 5.38 Å (161 to 166°), all parallel. The moments within atomic spheres, whose radii are about 0.4 of each atom's shortest bond and so grow with it, are Gd ±6.80 μB.", "This is the lowest state found from 14 collinear starts. On the structure relaxed from parallel spins, rougher runs with fewer k-points give the states these energies in meV per Gd, by the share of Gd–Gd pairs that are opposed: this order (all at 3.71 Å, all at 3.79 Å, none at 5.12 Å, none at 5.31 Å and none at 5.38 Å), −3.6; all at 3.71 Å, half at 3.79 Å, half at 5.12 Å, all at 5.31 Å and none at 5.38 Å, −3.5; all at 3.71 Å, half at 3.79 Å, half at 5.12 Å, none at 5.31 Å and none at 5.38 Å, −3.1; half at 3.71 Å, all at 3.79 Å, half at 5.12 Å, all at 5.31 Å and all at 5.38 Å, −2.9; parallel, 0. With the full k-points, and relaxed only where that promised a gain, this state lies 3.6 meV per Gd below parallel spins. This order promised next to none, so its structure is the one to which the parallel start relaxed. The list leaves out further states, from −2.9 up.", "Band gap (rVV10): 3.19 eV, indirect, from Γ to the zone-boundary point k = (0.5, 0, 0). The least direct gap is 3.20 eV, at Γ. Here k is in the reciprocal axes of the conventional cell."]}, "run_times": {"this_calculation": ["VASP, rVV10 single point, 20 runs (spin-polarised): from 39 s (20 atoms, 24 k-points, light settings) to 8.1 min (40 atoms, 16 k-points, light settings) on 32 vCPUs, summing to 71 min.", "The learned potential PET-OMat, finite-difference Hessian to precondition DFT's relaxation (20 atoms): 12 s on 4 vCPUs (AMD EPYC).", "VASP, rVV10 relaxation (20 atoms, 24 k-points, spin-polarised, 3 steps): 4.8 min on 32 vCPUs (AMD EPYC).", "VASP, rVV10 single point with band energies (20 atoms, 96 k-points, bands at 107 k-points, spin-polarised): 7.5 min on 32 vCPUs (Intel Xeon).", "Together these used 45 vCPU-hours."]}}